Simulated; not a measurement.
{"formula": "Ta2PdAl3", "space_group": "P6_3/mmc", "property": "relaxed structure and formation energy", "method": {"name": "r²SCAN", "program": "dft", "known_error": "On alloys and other crystals with few anions or none in our tests, it missed measured formation enthalpies by 0.05 eV per atom and volumes by 1.5% on average. Its competing phases and elements may have used one too. Put on one zero, their energies agreed within 0.13 meV per atom in nine of ten, but about one magnetic run in fifty ended in another state."}, "notes": ["A learned potential took the relaxation's first steps, and DFT finished it. No distortion of lower symmetry was looked for, except any that an order of spins or orbitals brings, so the crystal may be unstable against one.", "The values with spin–orbit coupling rest on a further run, with no atom moved. All the others leave it out.", "The hull is built from a list of measured and predicted phases of these elements, in the same method. Most of those were relaxed by a learned potential and then loosely by DFT, which in a few left the potential's cell as it was.", "In our tests the cohesive energies of 22 transition metals missed by 0.4 eV per atom on average, and a compound carries its elements' errors in proportion.", "The states at the Fermi level are averaged over about 0.1 eV.", "The formation energy is relative to bcc Ta, fcc Pd (ferromagnetic in r²SCAN, unlike the real metal; the moments lower it by about 10 meV per atom) and fcc Al.", "Our list of phases has no other structure of this formula, so none was compared."], "values": {"formation_energy_eV_per_atom": -0.577, "energy_above_hull_meV_per_atom": 0, "cohesive_energy_eV_per_atom": 5.71, "band_gap_eV": 0.0, "states_at_fermi_level_per_eV_per_atom": 0.29, "unenhanced_sommerfeld_coefficient_mJ_per_K2_per_mol_of_atoms": 0.69, "density_g_per_cm3": 9.88, "volume_Å3_per_atom": 15.38, "magnetic_order": "none", "formation_energy_with_spin_orbit_eV_per_atom": -0.576, "band_gap_with_spin_orbit_eV": 0.0, "states_at_fermi_level_with_spin_orbit_per_eV_per_atom": 0.3, "dimensions_of_bonding": 3, "is_polar": false, "nearest_neighbours_Å": {"Pd–Al": 2.51, "Ta–Ta": 2.86}, "neighbours": {"Ta": "4 Ta (1 at 2.86 and 3 at 3.19 Å), 9 Al (3 at 2.94 and 6 at 2.96 Å) and 3 Pd at 3.04 Å", "Pd": "6 Al at 2.51 Å and 6 Ta at 3.04 Å [icosahedron]", "Al": "2 Pd at 2.51 Å, 4 Al (2 at 2.52 and 2 at 2.65 Å) and 6 Ta (2 at 2.94 and 4 at 2.96 Å) [icosahedron]"}, "shortest_distances_of_other_pairs_Å": {"Pd–Pd": 3.98}, "lowest_mixture_of_other_formulas": [{"formula": "Ta2Al", "space_group": "P4_2/mnm", "share_of_atoms": 0.4, "formation_energy_eV_per_atom": -0.302, "structure_is_from": "the Materials Project"}, {"formula": "PdAl", "space_group": "P2_13", "share_of_atoms": 0.333, "formation_energy_eV_per_atom": -0.926, "structure_is_from": "the Materials Project"}, {"formula": "TaAl3", "space_group": "I4/mmm", "share_of_atoms": 0.267, "formation_energy_eV_per_atom": -0.369, "structure_is_from": "the Materials Project"}], "energy_above_that_mixture_meV_per_atom": -49}, "structure": {"cell": {"a": 5.175, "c": 7.96}, "sites": [["Ta", "4f", "1/3", "2/3", 0.0707], ["Pd", "2a", 0, 0, 0], ["Al", "6h", 0.8291, 0.6582, 0.25]], "relaxed_in": "r²SCAN", "before_relaxation": {"source": "a calculated one from the Open Quantum Materials Database", "space_group": "P6_3/mmc", "cell": {"a": 5.205, "c": 7.981}, "sites": [["Ta", "4f", "1/3", "2/3", 0.0719], ["Pd", "2a", 0, 0, 0], ["Al", "6h", 0.8287, 0.6574, 0.25]]}}, "notes_on_the_results": {"notes": ["The relaxed crystal is itself among the listed phases, one from OQMD.", "No lower state came from starting with parallel spins.", "Its electrons could fill whole bands, but these overlap the next by at least 0.99 eV."]}, "run_times": {"relaxation_and_ground_state": ["The learned potential PET-MAD, first guess at the structure, which DFT may not use (12 atoms): 13 s on 4 vCPUs (Intel Xeon).", "r²SCAN single point, 5 runs (12 atoms): from 8 s (245 k-points, light settings) to 19 s (700 k-points) on 4 vCPUs (AMD EPYC), summing to 59 s.", "r²SCAN relaxation (12 atoms, 245 k-points, 5 steps): 9 s on 16 vCPUs (AMD EPYC).", "r²SCAN single point with band energies (12 atoms, 320 k-points, bands at 129 k-points): 11 s on 16 vCPUs (AMD EPYC).", "r²SCAN single point with density of states (12 atoms, 144 k-points, 1,152-point k-mesh for the density of states): 17 s on 4 vCPUs (AMD EPYC).", "r²SCAN+SOC single point with density of states (12 atoms, 144 k-points, 1,152-point k-mesh for the density of states): 25 s on 16 vCPUs (AMD EPYC).", "Together these used 18 vCPU-minutes."]}}